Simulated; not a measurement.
{"formula": "Mg2FeSbO6", "space_group": "R3", "property": "magnetocrystalline anisotropy and orbital moments", "method": {"name": "r²SCAN with spin–orbit coupling, in the projected form, by second variation", "program": "dft", "known_error": "On insulators with first-row d³ or high-spin d⁵ ions in our tests, it missed the measured anisotropy by up to 0.35 meV per magnetic atom. On eight of those in the DFT code, second variation missed by up to 0.13 meV, which was half of that crystal's measured value, and gave the wrong sign for one with a tiny anisotropy. r²SCAN has no unique form for spins that can tilt. On 60 random magnets with small cells, in the DFT code but with older PAW data and coarser k-meshes, the spin–orbit part in its multicollinear form, which we trust less, differed from the projected form's by a median of 21%, and had the other sign for 6. In the projected form, second variation came within 10% of self-consistent runs for 56 of the 58 of those that had both."}, "notes": ["These values belong to the calculated collinear order, which may well not be the real one, and another order would have others.", "The anisotropy is for 0 K, and includes the dipolar energy. We haven't tested the orbital moments against measurements.", "An element's sites are numbered as they come in the structure.", "The remaining notes are on the crystal's structure and ground state.", "In our tests on oxides, the gap in r²SCAN with a U missed measured ones by 0.5 eV on average, and was about as often too wide as too narrow.", "r²SCAN+U can choose the wrong magnetic order, or give one to a crystal that really has none."], "structure": {"cell": {"a": 5.149, "c": 13.811}, "sites": [["Mg", "3a", 0, 0, 0], ["Mg", "3a", 0, 0, 0.4955], ["Fe", "3a", 0, 0, 0.2104], ["Sb", "3a", 0, 0, 0.7038], ["O", "9b", 0.0385, 0.3514, 0.7719], ["O", "9b", 0.042, 0.6813, 0.2741]], "relaxed_in": "r²SCAN+U (U = 2.5 eV on Fe)", "starting_structure": "a calculated one from the Alexandria database"}, "values": {"anisotropy_constant_MJ_per_m3": 0.027, "anisotropy_energy_meV_per_magnetic_atom": 0.018, "easy_axis": "[−0.02 1 0.03]", "hard_axis": "[1 0.58 −0.39]", "direction_is_clear_of_the_known_error": false, "orbital_moments_μB": {"spins along [−0.02 1 0.03]": {"Fe": 0.015}, "spins along [1 0.46 0.27]": {"Fe": 0.015}}}, "ground_state": {"method": "r²SCAN+U", "program": "dft", "energy_above_hull_meV_per_atom": 16, "magnetic_order": "antiferromagnetic"}, "notes_on_the_results": {"notes": ["In the calculated order, spins are opposed in 2/3 of the Fe–Fe pairs at 5.15 Å and in 2/3 at 5.48 Å. The real crystal's pattern can be another.", "Spin–orbit coupling is added to the collinear state by second variation. In r²SCAN the spin moments within atomic spheres are Fe ±3.90, O1 ±0.06, O2 ±0.13 μB. This calculation leaves out the U, so its moments and gap differ from the ground state's. Without spin–orbit coupling, and on a rough k-mesh, the gap is about 2.0 eV.", "The easiest direction comes out as [−0.02 1 0.03]. Spins along [1 0.46 0.27] cost 0.0178 meV per magnetic atom more, and along [1 0.58 −0.39], the hardest, 0.0705. The barrier between the first two is K = 0.0270 MJ/m³, to within about 0.0001 from the k-points and their smearing. K is less than semilocal functionals usually miss by in an insulator, so which direction is easier isn't settled. The order has less symmetry than the crystal, and this is for the domain whose spins are reversed by the shortest step along [110] and kept by that along b.", "In meV per magnetic atom, the energy along [1 0.46 0.27] less that along [−0.02 1 0.03] is made of +0.0045 from spin–orbit coupling in second variation and +0.0133 from the dipolar fields between the atoms (without a sample's shape). Half the change in each element's spin–orbit energy is Mg +0.0001, Fe +0.0053, Sb +0.0010, O −0.0019. That splits what two elements cause together equally between them, and would add up to the first part if second order were exact.", "Orbital moments are means over a site's atoms, projected on orthogonalised (Löwdin) atomic orbitals, in second variation, and positive where parallel to the atom's spin.", "The dipolar part is summed over the spin density of the run without spin–orbit coupling. It leaves out each atom's field on itself, taking an atom to be all the points that lie nearest to it. With touching spheres as the atoms, it would be +0.0119 meV per magnetic atom, in place of +0.0133.", "In its projected form, r²SCAN sees the spin density only along the direction that is being tested, so a tilt of the spins away from that direction has no exchange field.", "The finest k-mesh has 432 points, with a smearing of 0.05 eV. The directions are compared by their free energies at that smearing. The PAW data and the cutoff, of 594 eV, are the defaults of the DFT code."]}, "run_times": {"this_property": ["r²SCAN single point (20 atoms, 54 k-points, spin-polarised): 25 s on 4 vCPUs (Intel Xeon).", "NumPy and SciPy, dipolar sum over the spin density: 8 s on 4 vCPUs (Intel Xeon).", "r²SCAN single point with force-theorem magnetic anisotropy, continued from the converged state (20 atoms, 54 k-points, 432-point k-mesh for the non-self-consistent bands, spin-polarised): 7.6 min on 4 vCPUs (Intel Xeon).", "Together these used 33 vCPU-minutes."]}}